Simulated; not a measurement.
{"formula": "MgTeO4", "space_group": "P2/c", "property": "point defect", "of": {"defect": "interstitial Te"}, "method": {"name": "HSE06 supercell at one k-point, with the atoms held where r²SCAN left them after a search in PBEsol, and corrected for its size", "program": "VASP 6.6.1, with our DFT code for the band gap and the permittivities, and pydefect 0.10.1 for the correction"}, "notes": ["Charges from +4 to +2 were calculated, in a supercell of 96 atoms whose images lie 10.9 Å apart. There, at one mean-value k-point, away from Γ, VASP relaxed twelve defect structures with PBEsol, and then, with r²SCAN, the best at each charge that the defect held. A relaxation stops, often at its first step in the second functional, once it is predicted to gain under 4 meV more in the first or 8 meV in the second, and that gain is counted. One that runs out of steps may have up to 50 meV left. The size correction (after Kumagai and Oba) uses a static permittivity of 8.5 to 11.0 by axis.", "VASP then ran HSE06 on three of the defect's structures and on the perfect cell, with the atoms held. Those are the states that were stable in r²SCAN or might become so, and the hybrid hasn't tested any other charge. The valence-band top is the perfect cell's highest level, moved by r²SCAN's step from its k-point to the true top, and the gap of 3.6 eV is HSE06's by our DFT code. These values leave out spin–orbit coupling, which hardly changes the ground state's gap.", "The remaining notes are on the crystal's structure and ground state.", "The gap in r²SCAN is typically 20 to 30% too narrow, by our tests."], "caution": "Some of these results are doubtful; see the notes after them.", "values": {"host_band_gap_eV": 3.62, "stable_charges": [4, 2, 1, 0], "further_charges_may_be_stable": true, "transition_levels": [{"charges": "+4/+2", "above_valence_band_eV": 2.2, "below_conduction_band_eV": 1.42}, {"charges": "+2/+1", "above_valence_band_eV": 3.39, "below_conduction_band_eV": 0.23, "kind": "shallow donor"}, {"charges": "+1/0", "above_valence_band_eV": 3.56, "below_conduction_band_eV": 0.06, "kind": "shallow donor"}]}, "structure": {"cell": {"a": 4.689, "b": 5.599, "c": 5.038, "beta": 93.11}, "sites": [["Mg", "2e", 0, 0.1525, 0.25], ["Te", "2f", 0.5, 0.6662, 0.25], ["O", "4g", 0.24, 0.1229, 0.5949], ["O", "4g", 0.2818, 0.395, 0.0665]], "relaxed_in": "r²SCAN", "starting_structure": "a calculated one from the Materials Project"}, "ground_state": {"method": "r²SCAN", "program": "our DFT code", "energy_above_hull_meV_per_atom": 0, "magnetic_order": "none"}, "notes_on_the_results": {"notes": ["As the Fermi level rises through the gap, the defect's charge goes from +4 to +2, then +1, then 0. (+4/+2) lies 2.20 eV above the valence-band top and 1.42 eV below the conduction-band bottom. It takes more than one electron at once (negative U), and there the charge +3 lies 0.21 eV higher. (+2/+1) is shallow: no supercell had that charge, and a hydrogen-like model with a calculated band mass of 0.39 free-electron masses binds it by roughly 0.23 eV. (+1/0) is shallow: no supercell had that charge, and a hydrogen-like model with a calculated band mass of 0.39 free-electron masses binds it by roughly 0.057 eV. No negative state was found to be stable in the gap.", "Counting from the valence-band top, the study from r²SCAN's energies, in the same gap, has (+4/+3) at 1.89 eV; (+3/+2) unsettled at 2.69 eV; (+2/+1) shallow, about 0.23 eV from the conduction-band bottom by a hydrogen-like model; (+1/0) shallow, about 0.057 eV from the conduction-band bottom by a hydrogen-like model. That study's energy at a charge of +3 isn't plain r²SCAN's, whose self-interaction tends to spread a carrier. The trapped electron's energy is taken from its orbital, as calculated in the same structure without that carrier. Not all of that study's levels are settled.", "At a charge of +4, it has 4 O at 1.94 to 2.29 Å, and one Mg atom has moved 2.4 Å away from it. At a charge of +2, it has 5 O at 1.90 to 2.31 Å, and one Mg atom has moved 2.2 Å away from it.", "With self-interaction taken out, the study in r²SCAN traps an electron 1.72 eV from the conduction-band bottom, at a charge of +3. Methods can differ by half an eV or more on such a carrier, even on one structure.", "No run was made at a charge of +1 and 0, so a deeper state there isn't ruled out. No run was made at a negative charge, since the search stops where PBEsol shows no level of the defect's own for more electrons, so such a state isn't ruled out. The search stops at a charge of +4, though the defect has more electrons to lose. So a level may be missing where the Fermi level is low.", "Only its likeliest places were calculated, so a lower one may have been missed. At a charge of +4 and +2 it has pushed one Mg so far that it may have taken that atom's site, and left that atom as the interstitial. The two may then cost less apart. Only the nearest neighbours are listed, so longer bonds may be left out.", "A shallow level's depth isn't the hybrid's own, since the model takes its mass and permittivity from the study in r²SCAN. HSE06 often makes so wide a gap too narrow, by a few tenths of an eV or, in the widest, by over 2 eV, so levels may lie further from one edge or both than is given, and one just inside the true gap may be missed."], "on_the_method": {"known_error": "This sort of defect wasn't checked systematically, but donors' levels deeper than 0.1 eV were 0.3 eV from measured ones on average, and anion vacancies' 0.5 eV."}}, "run_times": {"this_property": ["Our DFT code, r²SCAN single point (12 atoms, 72 k-points): 8 s on 4 vCPUs (Intel Xeon Platinum 8488C).", "Our DFT code, HSE06 single point with band energies (12 atoms, 72 k-points, bands at 1 k-point): 50 s on 16 vCPUs (Intel Xeon).", "Our DFT code, r²SCAN single point with band energies (12 atoms, 160 k-points, bands at 4 k-points): 12 s on 4 vCPUs (Intel Xeon).", "Our DFT code, r²SCAN DFPT Γ-point phonons, permittivity and Born charges with their ground state (12 atoms, 108 k-points, further k-points of its own for the field's response): 76 s on 4 vCPUs (AMD EPYC).", "pydefect, finite-size charge corrections, 26 runs: 2 to 4 s each on 4 vCPUs, summing to 69 s.", "Its runs, timed or not, include those on the perfect crystal, and the semilocal search for the defect's structures."]}}